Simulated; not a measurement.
{"material": "amorphous Sb₁₁Se₈₉", "family": "infrared chalcogenide glasses", "design": {"base": "Se", "second": "Sb", "second_percent": 11, "third": null, "third_percent": 0, "fourth": null, "fourth_percent": 0}, "nominal_atomic_percent": {"Sb": 11.0, "Se": 89.0}, "method": "One cell of this glass. A learned potential (a NEP) made a melt of about 100 atoms at 1400 K. The DFT code then cooled it on r²SCAN+rVV10's own forces, from 1200 to 300 K at 14 K/ps under 0.3 GPa, at Γ, with large-core PAW datasets, a cutoff of 300 eV, a smearing of 0.15 eV, steps of 10 fs and a loose convergence of the electrons. It then relaxed the atoms and the volume at 0 K, with its usual datasets. One cell's values scatter about the glass's. The load was chosen to bring six trial glasses near their measured densities when a learned potential cooled them. So fast a quench leaves more disorder than a real glass has, and the composition may really crystallise or unmix. The DFT code calculated the cells in r²SCAN+rVV10 at Γ, without spin. A cell counts as relaxed if no force is over 0.15 eV/Å. A learned potential proposes how the ions follow a strain or a field, and directions in which it slides are pinned. That can leave one cell's modulus a fifth too high. The moduli are Voigt's averages, an upper bound. Neighbours are counted within 0.4 Å of the sum of their covalent radii but not across four-membered rings, and their means are over the atoms. The mean bond length averages each kind of bond's median. The formation energy is from the elements' crystals, in the same build and at the same cutoff but on their own k-meshes, with no correction. The electrons' responses are plain r²SCAN's. ε∞ and the Born charges are by perturbation theory, on a shifted 2×2×2 mesh. The spectrum is the DFT code's, of independent electrons on a 2×2×2 mesh, with the empty bands raised by HSE06's shift. Tauc's line is fitted where α is 100,000 to 400,000 per cm. The index is at 1550 nm, from that spectrum alone. The index leaves out the defects' absorption, below the Tauc gap or under 0.25 eV in r²SCAN. From that cut up to the foot of the range of Tauc's fit, or to 0.2 eV above the cut if that is higher, ε₂ is capped by a curve of Tauc's form, (1 − cut/E)², which is scaled to meet the spectrum there, so that ε₂ falls to zero with no step. That shape is a choice. The cut, and the share of ε₂ that the cap keeps, are the whole glass's. A nearly gapless cell's index can be a fifth from the others'.", "check_against_measurements": "None of these values has been checked against measurements.", "atoms_in_the_cell": {"Sb": 12, "Se": 92}, "density_g_per_cm3": 4.371, "youngs_modulus_gpa": null, "mean_coordination": 2.115, "mean_bond_length_angstrom": 2.44, "formation_energy_ev_per_atom": 0.009, "static_dielectric_constant": 9.361, "refractive_index": 2.66, "tauc_gap_ev": 1.659, "bulk_modulus_gpa": null, "shear_modulus_gpa": null, "electronic_dielectric_constant": 7.25, "hse06_gap_between_levels_at_gamma_ev": 1.865, "failures": [], "structure_relaxed_by_dft": {"cubic_cell_side_angstrom": 14.911, "positions_angstrom": {"Sb": [[0.541, 10.338, 1.794], [3.946, 3.278, 13.616], [12.555, 11.204, 11.655], [0.612, 2.654, 7.905], [7.823, 3.909, 6.052], [1.915, 0.301, 5.231], [13.977, 7.887, 6.38], [7.09, 0.938, 2.288], [12.654, 10.992, 4.215], [5.126, 10.342, 9.625], [10.168, 6.458, 6.262], [1.327, 5.109, 10.715]], "Se": [[4.294, 5.095, 11.675], [6.043, 12.25, 8.158], [9.735, 8.182, 12.447], [5.319, 4.464, 5.802], [4.151, 0.954, 0.961], [14.474, 12.699, 1.075], [5.024, 11.502, 11.938], [5.063, 1.497, 12.035], [10.339, 2.307, 0.401], [7.163, 6.053, 13.948], [6.411, 12.16, 0.229], [9.767, 7.96, 8.354], [6.602, 4.689, 12.126], [8.667, 4.856, 3.771], [5.839, 14.214, 14.033], [0.122, 11.803, 11.265], [8.037, 12.325, 9.413], [13.776, 4.328, 11.154], [4.893, 8.875, 1.351], [14.521, 14.825, 6.462], [3.456, 0.065, 11.057], [2.736, 10.462, 8.649], [3.185, 14.843, 7.544], [0.014, 8.893, 9.834], [11.826, 0.538, 14.792], [11.375, 13.93, 5.171], [13.021, 9.532, 2.111], [11.827, 7.882, 4.886], [8.132, 11.528, 13.664], [6.157, 6.936, 8.797], [14.607, 13.822, 12.509], [0.645, 6.3, 5.063], [5.92, 3.298, 2.625], [0.621, 7.102, 2.817], [12.538, 5.584, 9.628], [0.624, 2.757, 1.972], [10.562, 5.345, 0.647], [9.539, 13.372, 6.416], [12.638, 5.319, 1.799], [2.486, 5.983, 1.937], [11.631, 12.383, 9.495], [13.243, 11.637, 7.92], [7.673, 14.08, 10.923], [14.219, 0.831, 11.233], [8.189, 7.051, 4.67], [3.223, 12.994, 12.294], [5.144, 4.933, 8.131], [7.493, 8.207, 13.072], [12.725, 4.423, 7.587], [11.914, 1.113, 10.823], [1.38, 7.631, 11.271], [11.82, 0.79, 8.485], [9.687, 10.999, 6.77], [0.486, 9.067, 14.45], [12.71, 8.804, 10.607], [2.277, 14.399, 1.113], [3.76, 2.4, 2.892], [8.621, 12.711, 2.906], [13.47, 1.862, 2.601], [14.183, 13.093, 3.377], [3.436, 11.854, 5.312], [1.281, 5.212, 8.163], [10.975, 2.804, 7.666], [4.72, 12.844, 3.607], [10.756, 14.043, 13.284], [10.832, 13.301, 2.836], [4.472, 6.914, 2.669], [10.838, 8.846, 14.476], [14.846, 10.136, 5.441], [8.688, 10.358, 3.269], [4.656, 8.489, 6.257], [2.56, 9.873, 13.666], [3.098, 2.076, 8.509], [1.56, 2.288, 13.231], [0.317, 3.65, 14.703], [2.952, 8.233, 7.867], [4.178, 8.232, 14.129], [3.508, 12.442, 1.642], [9.798, 7.518, 1.156], [6.399, 1.73, 8.482], [1.332, 2.793, 5.397], [7.88, 10.305, 5.465], [8.316, 0.996, 9.6], [12.498, 3.813, 3.551], [3.535, 9.602, 4.552], [10.266, 12.035, 14.457], [6.22, 0.558, 6.442], [8.392, 6.444, 9.503], [0.062, 13.205, 8.147], [8.224, 1.348, 5.43], [7.599, 0.747, 14.623], [9.496, 1.95, 2.584]]}}, "notes_on_the_results": {"why_null": "Values of youngs_modulus_gpa, bulk_modulus_gpa and shear_modulus_gpa that aren't known to be sound are left out."}, "run_times": ["melt and quench on a learned NEP in LAMMPS, and an anneal on PET-MAD-S 1.6, of which only 4 hot melts are used here, 6 runs (97 to 104 atoms): 907 to 1,005 s each on 4 vCPUs (AMD EPYC).", "r²SCAN+rVV10 dynamics in the DFT code, for one of a quench's four stages, 16 runs (97 to 104 atoms): 2,729 to 6,317 s each on 16 vCPUs (Intel Xeon).", "r²SCAN+rVV10 relaxation, 4 runs (97 to 104 atoms): 154 to 440 s each on 8 vCPUs (AMD EPYC, Intel Xeon).", "r²SCAN+rVV10 elastic constants in the DFT code, with the ions' moves proposed by the learned potential PET-MAD-S 1.6, 4 runs (97 to 104 atoms): 200 to 501 s each on 16 vCPUs (AMD EPYC, Intel Xeon).", "r²SCAN optical spectrum and HSE06 levels in the DFT code, 4 runs (97 to 104 atoms): 243 to 378 s each on 16 vCPUs (Intel Xeon).", "r²SCAN response to a field in the DFT code, 4 runs (97 to 104 atoms): 387 to 1,143 s each on 16 vCPUs (AMD EPYC, Intel Xeon).", "r²SCAN+rVV10 force constants in the DFT code, along moves proposed by the learned potential PET-MAD-S 1.6, 4 runs (97 to 104 atoms): 132 to 204 s each on 16 vCPUs (AMD EPYC, Intel Xeon)."]}